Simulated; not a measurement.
{"formula": "Ti2N2S", "space_group": "P6_3/mmc", "property": "electric field gradients and quadrupole couplings", "method": {"name": "r²SCAN", "program": "dft", "known_error": "In our tests on 74 crystals, 83 quadrupole couplings of various elements lay typically 10% from the measured ones, and within 25% four times in five, though small ones can be far off."}, "notes": ["The gradients are for atoms at rest. Vzz is the tensor's principal value of largest size. A coupling is the size of eQVzz/h, for the isotope's tabulated quadrupole moment Q (Stone, IAEA, INDC(NDS)-0833, 2021)."], "caution": "Some of these results are doubtful; see the notes after them.", "structure": {"cell": {"a": 3.389, "c": 12.107}, "sites": [["Ti", "4f", "1/3", "2/3", 0.1001], ["N", "4f", "1/3", "2/3", 0.568], ["S", "2b", 0, 0, 0.25]], "relaxed_in": "r²SCAN", "starting_structure": "a calculated one from the Alexandria database"}, "values": {"sites": {"Ti": {"Vzz_1e21_V_per_m2": 1.81, "asymmetry": 0.0, "isotope": "49Ti", "quadrupole_coupling_size_MHz": 10.8, "highest_NQR_line_MHz": 2.32}, "N": {"Vzz_1e21_V_per_m2": -0.19, "asymmetry": 0.0, "Vzz_axis": "along c (towards a neighbouring Ti)", "isotope": "14N", "quadrupole_coupling_size_MHz": 0.096, "highest_NQR_line_MHz": 0.072}, "S": {"Vzz_1e21_V_per_m2": 2.39, "asymmetry": 0.0, "isotope": "33S", "quadrupole_coupling_size_MHz": 4.0, "highest_NQR_line_MHz": 2.0}}}, "ground_state": {"method": "r²SCAN", "program": "dft", "energy_above_hull_meV_per_atom": 34, "magnetic_order": "none"}, "notes_on_the_results": {"notes": ["By Löwdin's projections, N's p orbital along the axis of Vzz holds 1.38 electrons, and the two across it 1.40 each on average. These counts move charge from anions to cations, so they compare only between sites with like neighbours, and to about 0.03 electron. In our tests an imbalance of under 0.2 electron followed the gradient poorly.", "At Ti and S, a coarser mesh of k-points may change the gradient by up to a quarter, or by 0.04 × 10²¹ V/m² where it is small.", "The remaining notes are on the crystal's structure and ground state.", "Learned potentials relaxed some other structures of this formula and put them higher, and DFT didn't calculate them, so one may still be lower.", "The ground state's bands, in r²SCAN, touch or overlap only slightly, and that functional can close a real gap."]}, "run_times": {"this_property": ["r²SCAN single point with electric field gradients (10 atoms, 4,032 k-points): 11 s on 16 vCPUs (AMD EPYC).", "r²SCAN single point with electric field gradients (10 atoms, 2,166 k-points): 23 s on 4 vCPUs (AMD EPYC).", "r²SCAN single point (10 atoms, 900 k-points): 15 s on 4 vCPUs (AMD EPYC).", "Together these used 5.5 vCPU-minutes."]}}